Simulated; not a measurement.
{"formula": "Ti6IrSn", "space_group": "Amm2", "property": "Mössbauer parameters", "of": {"nucleus": "119Sn"}, "method": {"name": "r²SCAN", "program": "dft", "known_error": "In our tests its isomer shifts missed 27 measured ones by 0.12 mm/s on average, and its splittings were typically a quarter off, and too large for tin(II)."}, "notes": ["The parameters are for atoms at rest. Velocities are for the γ ray of 23.87 keV. The splitting has the sign of eQVzz, for the excited level's tabulated quadrupole moment Q of −132 mb (Stone, IAEA, INDC(NDS)-0833, 2021).", "The hyperfine field rests on the calculated magnetic order, leaves out its orbital and dipolar parts, and isn't given as a value. At Sb in Pd₂MnSb it was 15% too large (Phys. Rev. C 13, OSTI 7362589).", "The isomer shift is against CaSnO₃ or SnO₂, from the density at the nucleus by a straight line that is fitted to the measured shifts of 27 sites. How well it ranks similar crystals hasn't been tested.", "Spin–orbit coupling is left out, which can move the gradients at and beside Ir and Sn. In our tests it moved some heavy elements' by next to nothing, and Bi's in Bi₂Se₃ by over half.", "The gradients are those of the magnetic state, whose order, uneven filling of the orbitals or slight distortion can give a site a gradient or an asymmetry that the structure's symmetry forbids.", "The remaining notes are on the crystal's structure and ground state.", "r²SCAN can give a metal moments that are too large, or that the real one lacks, and can choose the wrong order."], "caution": "The crystal's structure or ground state is in some doubt; see the notes after the results.", "values": {"sites": {"Sn": {"isomer_shift_mm_per_s": 1.59, "quadrupole_splitting_mm_per_s": 0.29, "Vzz_1e21_V_per_m2": -3.44, "asymmetry": 0.4, "Vzz_axis": "along a", "contact_hyperfine_field_T": null}}}, "structure": {"cell": {"a": 4.621, "b": 6.278, "c": 9.416}, "sites": [["Ti", "2a", 0, 0, 0], ["Ti", "2b", 0.5, 0, 0.2357], ["Ti", "4d", 0, 0.2482, 0.2361], ["Ti", "4e", 0.5, 0.2172, 0.5127], ["Ir", "2a", 0, 0, 0.4607], ["Sn", "2b", 0.5, 0, 0.7823]], "relaxed_in": "r²SCAN", "starting_structure": "a calculated one from the Alexandria database"}, "ground_state": {"method": "r²SCAN", "program": "dft", "energy_above_hull_meV_per_atom": 87, "magnetic_order": "antiferromagnetic"}, "notes_on_the_results": {"notes": ["At Sn the calculation gives a contact hyperfine field of size 10.4 T.", "By Löwdin's projections, Sn's valence shell holds 1.37 s and 3.49 p electrons, of which the p orbital along the axis of Vzz holds 1.20 electrons, and the two across it 1.14 each on average. These counts move charge from anions to cations, so they compare only between sites with like neighbours, and to about 0.03 electron. In our tests an imbalance of under 0.2 electron followed the gradient poorly. In a few test crystals an s electron was worth about +3.6 mm/s of shift, and a p electron −0.4.", "The remaining notes are on the crystal's structure and ground state.", "Another structure of this formula, one from OQMD in space group Pm-3, lies 51 meV per atom below the crystal."]}, "run_times": {"this_property": ["r²SCAN single point with electric field gradients, 2 runs (16 atoms, spin-polarised): 2.1 min (320 k-points) and 4.6 min (700 k-points) on 16 vCPUs (Intel Xeon).", "r²SCAN single point (16 atoms, 336 k-points, spin-polarised): 2.6 min on 16 vCPUs (Intel Xeon).", "Together these used 2.5 vCPU-hours."]}}